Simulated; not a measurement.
{"formula": "MnPt2O6", "space_group": "P-31m", "property": "dielectric response", "method": {"name": "r²SCAN finite displacements for the vibrations and the Born charges, by forces and Berry phases, and HSE06 perturbation theory for the electronic permittivity, at 0 K, in its magnetic order and averaged over that order's domains", "program": "dft", "known_error": "In our tests of this method on magnetic insulators in which HSE06 gave a value, most of them with a U, the electronic permittivity was typically 5% from the measured one (12 crystals, whose mean errors reached 10%), and the static one typically 7% (15, many measured at room temperature, whose mean errors reached 21%)."}, "notes": ["Perturbation theory here doesn't take r²SCAN with spin, so the electronic permittivity is HSE06's, on the same structure.", "The indices and the reflectance, at normal incidence, hold well below the gap and above the vibrations, and the polarisability is by Clausius and Mossotti's relation. A single permittivity is a mean over directions, and the single index and the reflectance follow from the mean electronic permittivity. The principal indices are listed lowest first, and the birefringence is their spread.", "Tensors have x along a and y in the plane of a and b, and a Born tensor is that of the atom at its site's listed position, with a row for each direction of the field.", "The listed frequencies are harmonic, at Γ and transverse, with each degenerate set given once. Stability away from Γ wasn't calculated.", "The values leave out spin–orbit coupling.", "The remaining notes are on the crystal's structure and ground state.", "r²SCAN can choose the wrong magnetic order, or give one to a crystal that really has none."], "caution": "Some of these results are doubtful; see the notes after them.", "values": {"static_permittivity": 20.4, "electronic_permittivity": 10.1, "ionic_permittivity": 10.4, "refractive_index": 3.17, "principal_refractive_indices": [3.147, 3.187, 3.187], "birefringence": 0.04, "reflectance_below_the_gap": 0.271, "electronic_polarisability_Å3_per_formula_unit": 16.3, "static_permittivity_tensor": [[15.1, 0, 0], [0, 15.1, 0], [0, 0, 31.0]], "electronic_permittivity_tensor": [[10.2, 0, 0], [0, 10.2, 0], [0, 0, 9.9]], "born_charges_e": [{"site": "Mn", "mean": 5.95, "tensor": [[5.12, 0, 0], [0, 5.12, 0], [0, 0, 7.59]]}, {"site": "Pt", "mean": 3.34, "tensor": [[3.62, 0, 0], [0, 3.62, 0], [0, 0, 2.78]]}, {"site": "O", "mean": -2.1, "tensor": [[-2.05, 0, -1.48], [0, -2.07, 0], [-2.04, 0, -2.19]]}], "infrared_active_frequencies_cm-1": [239, 249, 298, 314, 499, 581, 654], "permittivity_that_each_adds": [1.58, 3.4, 0.26, 0.46, 2.05, 2.6, 0.0], "other_optical_frequencies_cm-1": [144, 251, 356, 441, 536, 551, 635, 657, 671], "highest_polar_longitudinal_frequency_cm-1": 685}, "structure": {"cell": {"a": 5.068, "c": 4.08}, "sites": [["Mn", "1a", 0, 0, 0], ["Pt", "2d", "1/3", "2/3", 0.5], ["O", "6k", 0.3317, 0, 0.24]], "relaxed_in": "r²SCAN", "starting_structure": "a calculated one from the Alexandria database"}, "ground_state": {"method": "r²SCAN", "program": "dft", "energy_above_hull_meV_per_atom": 150, "magnetic_order": "antiferromagnetic"}, "notes_on_the_results": {"notes": ["Of the 10.4 that the ions add to the mean permittivity, 3.40 comes from the vibration at 249 cm⁻¹ (kinetic energy 87% Mn), 2.60 from that at 581 cm⁻¹ (87% O) and 2.05 from that at 499 cm⁻¹ (83% O and 17% Pt). The lowest vibration that adds 0.1 or more is at 239 cm⁻¹ (91% O), and adds 1.58. The polar vibrations' mean frequency, weighted by what each adds and taken over inverse squares, is 312 cm⁻¹.", "The lowest optical vibration's kinetic energy is 93% Pt, and the highest one's 100% O.", "Where the gap without exact exchange is narrow or closed, as it is here, HSE06's electronic permittivity can be far off.", "The structure's symmetry forbids piezoelectricity.", "A comparison in PBEsol, with a U of 3.9 eV on Mn, on the crystal relaxed again, gave no result. In PBEsol+U the crystal has no gap, so it screens a steady field completely. That relaxation, and any run in PBEsol with phonons or Berry phases, count in this record's times, but not in its values.", "The remaining notes are on the crystal's structure and ground state.", "A non-collinear magnetic order, of which none was calculated, is likely to be lower.", "Without a U, the gap in r²SCAN of a compound with moments on an open d shell can be several times too narrow."]}, "run_times": {"this_property": ["r²SCAN finite-difference Γ-point phonons with their ground state (18 atoms, 245 k-points, spin-polarised): 9.2 min on 16 vCPUs (AMD EPYC).", "r²SCAN single point with Berry-phase polarisation, 16 runs (18 atoms, 288 k-points, spin-polarised): 18 to 95 s each on 16 vCPUs, summing to 12 min.", "HSE06 single point (18 atoms, 45 k-points, spin-polarised): 47 s on 16 vCPUs (Intel Xeon).", "HSE06 DFPT permittivity and Born charges with their ground state (18 atoms, 45 k-points, further k-points of its own for the field's response, spin-polarised): 6.9 min on 32 vCPUs (AMD EPYC).", "PBEsol+U single point, 8 runs (18 atoms, spin-polarised): from 10 s to 37 s (both of those: 48 k-points) on 4 vCPUs, summing to 2.8 min.", "PBEsol+U single point (18 atoms, 486 k-points, spin-polarised): 13 s on 16 vCPUs (AMD EPYC).", "PBEsol+U search for the lowest filling of the orbitals, 2 runs (18 atoms, 18 k-points, spin-polarised, light settings): 14 to 42 s each on 4 vCPUs.", "PBEsol+U relaxation, 2 runs (18 atoms, spin-polarised): 28 s (224 k-points, 2 steps) and 56 s (245 k-points, 11 steps) on 16 vCPUs (Intel Xeon).", "PBEsol+U single point with band energies (18 atoms, 486 k-points, bands at 320 k-points, spin-polarised): 46 s on 16 vCPUs (Intel Xeon).", "Together these used 11 vCPU-hours."]}}